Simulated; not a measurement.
{"film": "TiSi", "face": "TiSi(210)", "precursor": "TiI4", "co_reactants": ["SiH3Cl"], "about": "A calculated cycle of thermal atomic layer deposition (ALD), in growth on one face of the film itself, so it says nothing of nucleation on another material. Its values are calculated, and use a measurement only where they say so. The precursor and the process may never have been tried, and volatility wasn't calculated. * marks an adsorbed species, (g) a gas and (s) a solid. Formulas show which atoms are joined, and no multiple bonds.", "caveat": "In rev-vdW-DF2's tests of this slab with Cl, CO and an adatom, a finer k-mesh than the energies' moved an energy of adsorption by up to 0.005 eV (0.3%), a wider cell (where the site was the same) by 0.006 eV (0.4%), and more held layers by 0.03 eV (1.6%), where the percentages are of those energies' mean size.", "series": ["Thermal ALD on TiSi(210) with SiH3Cl, in which the metal's precursor changes", "Thermal ALD on TiSi(210) from TiI4, in which the co-reactant changes", "Thermal ALD from TiI4 and SiH3Cl, in which the film or its face changes"], "conditions": "TiI4 at 10 Pa for 2 s, then SiH3Cl at 100 Pa for 10 s, each followed by 5 s in vacuum.", "method": {"slab": "The slab was cut from the crystal at rev-vdW-DF2's lattice (a = 6.520, b = 3.632, c = 4.994 Å), and is 8.2 Å thick, with its lowest 56% of atoms held and Si outermost. In rev-vdW-DF2 it had the lowest surface energy of 38 endings of 9 low-index faces that aren't polar, each in its smallest cell, at chemical potentials midway between those of the film's equilibria with its two neighbouring solids.", "dft": "Plane-wave PAW DFT in our DFT code. Each adsorbed fragment and each step was calculated alone on a slab about 11 to 14 Å wide. Learned potentials proposed poses and paths, and rev-vdW-DF2 gave the structures and the adsorbates' harmonic vibrations. r²SCAN+rVV10, optB88-vdW and RPBE are single points on those. optB88-vdW is close kin to rev-vdW-DF2, so their agreement shows little. RPBE has no dispersion, and can leave a molecule unbound on those structures, which acts as a false barrier to its landing, so its kinetics means little for bulky precursors.", "network": "The steps were listed by rule: the loss of each ligand, the scissions of small fragments, chosen transfers of H and of ligands, and the ways to volatile products. A step outside that list may be faster. A metal complex or silane that any of our cycles doses is taken only in the pose in which it lands, even where a step makes it on the face. Some have a form that is lower by 0.2 to about 2 eV, so such a step can be far too slow.", "rates": "Harmonic transition-state theory, on the adsorbates' own modes less a saddle's lowest, with those under 50 cm⁻¹ raised to that, and ideal gases with their full entropy. There's no tunnelling, and equivalent paths count once. Diffusion and a molecule's landing in its adsorbed state are assumed to have no barrier. An atom joins or leaves a solid, with no barrier, as a bare adatom. On a flat face a lone one usually lies well above the solid, so the last ligand may leave more easily at a real step or island. A metal atom can also do so with one of the face's O, as at a kink, and in a further run with one halogen. Either can give etching, which may or may not be real. Where DFT's layers of a compound film's own elements, or of Al or Zn, gather into islands, atoms also pass straight between those and the solids, which can speed etching as well as growth, though a step's values are a lone adatom's. Other atoms first have to leave theirs.", "simulation": "Our own mean-field rate equations, with 15 sites a nm² and nothing fitted to measurements, ran from the clean face for up to 100 cycles. Residues can go on building up for thousands, so even a growth that isn't marked as still changing may later fall, or stop. By-products never return, one with a metal, Si or B but no C or H leaves no faster than its vapour pressure in that functional allows (where it isn't also a reactant, and the calculated solids and 100 Pa of O2 can make it up; RPBE's is often many powers of ten above the others', and can give false etching), and the face keeps its structure. In a cycle, residues stay on top and block the face, and a solid that their chemical potentials favour is only noted. The precursor was also run by itself, on the steps that all its cycles on this face share, and once more with its metal's carbides, nitrides, oxides and phosphides free to grow and one atomic layer of the film within reach. Any carbon of its own can also become graphite, with no barrier, in a third such run, and in no other. In those three its own O, and its N except on a nitride, are crowded as its other fragments are. No other solid has a surface of its own, so the model can miss the growth of an oxide that ends a real window. The cycles ended sooner only where they repeated exactly, or were very slow to integrate. Any others are marked as still changing if their deposit varied by over 5% plus 0.005 atoms a nm² in the last 30, unless they swing. A swing's mean can depend on the time steps. The metal and each calculated compound of the film's two elements can grow, with no barrier to nucleation or to mixing, though a bare metal atom reaches a compound only through its pure solid, and one atomic layer of the earlier film can react in each cycle, or in the whole of a reactant's run by itself. Many windows rest on that depth. Si or B that nothing takes up stays adsorbed, so its dose limits itself by assumption. Bare foreign adatoms that are under 1e-20 a site name no solid, unless the face also holds islands of them, or bare carbon chains. A gas whose solids weren't calculated is assumed to have another halide's vapour pressure: TiI3 takes TiBr3's. In rev-vdW-DF2 at 300 °C, 37 pairs of one metal's like chlorides, bromides and iodides, of which at least one was under 100 Pa, differed by a mean 0.8 powers of ten (6% of the free energy of vaporisation), and Mo's and Rh's fluorides by up to 4.", "crowding": "A fragment's binding weakens as in DFT's layers of it, or of one with the same two or more atoms other than H, and steeply beyond the densest, which a small cell can make too sharp for a large ligand. Any other, and NH3, is raised by the layer's spreading pressure times its van der Waals footprint, and if it's volatile by at most its binding. Any attraction in DFT's layers is left out, unless single atoms gather into islands. A gas with a calculated vapour pressure counts as volatile above 1e-4 Pa, a sharp switch that can itself start or stop the growth. Only this cycle's own layers lend their curves, so another cycle on this face may crowd the same fragment differently. A molecule that may lie on top of the layer takes almost no room, so one that evaporates slowly can pile up past a layer. A metal complex's saddle is raised as its reactants are, and any other by the mean of its two sides. There are no hydrogen bonds between unlike species, so NH3 and H2O are hindered too much. In 5678 of our rev-vdW-DF2 calculations of a fragment or a saddle in a layer of another, made after this rule was chosen, the mean rise was 0.52 eV, and 0.80 eV by this rule, whose mean error was 0.50 eV (77% of the rises' mean size). 40% of those layers were of O, CO, Cl or F, and 75% on pure metals. A full layer can jam, since a step's products need their whole size in it, which can give a false lack of growth. Growth can be very sensitive to those sizes: making one residue 7% smaller cut one cycle's a hundredfold, and giving fragments that differ only in H their own sizes, in place of one, moved some onsets by over 200 K, in several functionals alike. The model also assumes that H crowds only H, that bare metal atoms crowd only each other, that a co-reactant's own O, N, halogen, Si, B, Al or Zn species crowd only each other (but for O beside a halide or oxide precursor), and that all the rest crowd each other. In DFT's layers those groups do crowd each other. The assumption stands in for a real layer's defects and for reactions on top of it, so the groups' amounts can add up to more than a real face holds. One further run has a single group."}, "checks_against_measurements": ["This model missed our pass mark against published processes (70% of each outcome right, and temperatures within 50 K, better than guessing their median and 75% in order). So did an earlier version, whose cases guided its changes. It ran at its own doses, on flat faces, and is fitted to no case, but wasn't built blind to any. Growth counted, self-limited or not, at any temperature that the paper tried, unless one foreign solid stayed favoured. The figures are rev-vdW-DF2's. Its new cases are too few for a pass. Of 6 processes that grew the metal, it grew it in 3, but all of those are just old cases with one more dose. In 6 that grew an oxide or a nitride, it grew no metal, but nothing else either. For 7 precursors, its temperatures of decomposition were a mean 219 K from the published ones (42% of the absolute temperature; +162 K with its sign), or 120 K (23%; +40 K) if their carbon can become graphite, against 85 K for guessing their median. Many of the published ones are only upper bounds, and one is disputed. On the old cases, which are no test of the changes, it grew the metal in 19 of the 24 that did (RPBE in 4, and rev-vdW-DF2 in 2 if every adsorbate crowds every other), and wrongly in 3 of the 11 that didn't. It was off by 78 K (16%; +58 K) in 18 lowest reported temperatures of growth, against 47 K for guessing, and by 267 K (50%; +255 K) in 8 of decomposition, or 126 K (24%; +37 K) with graphite, against 86 K. Temperatures outside 50 to 650 °C count as those ends, and without graphite 9 of the 15 precursors didn't decompose below 650 °C. Most of the processes that grew the metal burn the ligands of Ru, Rh or Ir, and none confirms the model's growth from a chloride, or of a silicide or an aluminide.", "The model also missed our pass mark on published processes for Co, Cu, Ni, Pt, W and four nitrides, with no silicide or aluminide among them. They were listed beforehand, but the model was then changed after runs on closely related cycles, and a few weren't calculated. In rev-vdW-DF2 it grew the metal in 13 of 15 that did (7 if every adsorbate crowds every other, and 4 in RPBE), though two of those were only a Cu precursor's own decomposition. The count stayed at 13 until more of nitrogen's steps were added, which made it 14, but that came after these results had been seen, so the gain is no test. It grew the metal in just 2 of 12 more that had been set aside as poorer tests. It grew a conducting nitride in 2 of 10 that did, and only from 450 °C. Of 28 that gave an oxide, another nitride or nothing, it wrongly grew the conductor in 11 (4 with that crowding), and nothing in 14. With O₂ or O₃ as the only co-reactant, all 12 processes of Co, Cu, Ni and W really gave oxides, but it gave the metal in 7. It was off by a mean 122 K (23% of the absolute temperature; +89 K with its sign) in 11 lowest reported temperatures of growth, most of all on the nitrides, against 79 K for guessing their median. In 11 temperatures of decomposition, many only bounds and none on Cu or Ni, it was off by 264 K (51%; +264 K), or 135 K (26%; +84 K) with graphite, against 66 K. Those figures count as 650 °C the 2 that didn't grow below that, and the 7 that didn't decompose (1 with graphite).", "Against the tabulated enthalpies of 26 whole reactions of 12 precursors (halides, carbonyls and RuO₄), for each molecule of precursor, the mean absolute error was 1.57 eV (47% of the mean size) in rev-vdW-DF2, 1.59 (47%) in r²SCAN+rVV10, 1.94 (57%) in optB88-vdW and 1.76 (52%) in RPBE. Every one was too far uphill in every method, so the methods' spread doesn't show this error. VASP repeated three of them in all but RPBE, and was a further 0.05 to 0.36 eV uphill (2% to 13% of the error). In rev-vdW-DF2, 93 differences between them of over 0.3 eV (5.1 on average) were 15% off, and 95% had the right sign. So rev-vdW-DF2 missed our pass mark (0.5 eV and 15%). For 3 that burn two precursors' ligands, the mean absolute error was 5.53 eV (8.9% of the mean size) in rev-vdW-DF2, 4.46 (7.1%) in r²SCAN+rVV10, 5.67 (9.1%) in optB88-vdW and 4.88 (7.8%) in RPBE. So rev-vdW-DF2 missed our pass mark (the same).", "Against 15 barriers of small molecules on Ru, Rh, Ir and NiAl, derived from measurements (three are those of functionals that match molecular beams, one of them RPBE), the mean absolute error was 0.41 eV (46% of the mean size) in rev-vdW-DF2, 0.50 (55%) in r²SCAN+rVV10, 0.35 (39%) in optB88-vdW and 0.16 (18%) in RPBE. On average rev-vdW-DF2 put the 7 from the gas 0.56 eV (77%) too low, the 5 splittings on the surface 0.29 eV (31%) too low and the 3 recombinations 0.28 eV (22%) too high. In rev-vdW-DF2, 29 differences between them of over 0.2 eV (0.87 on average) were 58% off, and 86% had the right sign. So rev-vdW-DF2 missed our pass mark (0.2 eV and 25%, with differences under 50% off and 85% right in sign). RPBE met it. Trends between faces are barely tested. No measured case had a halogen, a precursor or a large ligand, or was on Mo or a silicide.", "Against 9 binding energies of H, O and small molecules on Ru, Rh and Ir, derived from measurements, the mean absolute error was 0.33 eV (29% of the mean size) in rev-vdW-DF2, 0.49 (43%) in r²SCAN+rVV10, 0.33 (29%) in optB88-vdW and 0.29 (25%) in RPBE. In rev-vdW-DF2, all of them were too strong. RPBE's error is mostly that of NH₃ and two alkanes, which it binds too weakly or not at all. In rev-vdW-DF2, 7 differences between them of over 0.2 eV (0.61 on average) were 25% off, and 100% had the right sign. So rev-vdW-DF2 missed our pass mark (0.2 eV and 25%, with differences under 50% off and 85% right in sign). Trends between faces are barely tested. No measured case had a halogen, a precursor or a large ligand, or was on Mo or a compound."], "this_network": {"fragments": 48, "steps": {"with a saddle": 54, "with no saddle on their lowest proposed path": 9, "with an estimated top": 2, "dropped, since a fragment of theirs falls apart by itself": 3}, "layers": 8}, "how_steps_are_given": "Each functional's list is the reaction energy and the barrier (electronic, in eV), and log10 of the rate constant per second at 200, 300 and 400 °C. All are for the bare face, and count from reactants that lie apart, so crowding changes them. A rate is the constant times each reactant's coverage, and a landing's is for one site at its dose's pressure. The bonds and the prefactor are rev-vdW-DF2's, and the prefactor goes with the electronic barrier at 300 °C. The lists of fastest steps rank only scissions, chosen transfers and desorption, and not additions or most other reverse steps, which may be faster.", "cycle": {"simulation": "rev-vdW-DF2's at 500 °C", "outcome": "self-limited growth, off the film's composition", "its last cycle's balance for each Ti atom, to two figures, without traces but with side reactions, which an endless supply of gas can make huge": "14 TiI4(g) + 4 SiH3Cl(g) → TiSi2(s) + 13 TiI3(g) + 2 SiCl2(g) + 5 H2(g) + 6.1 I2(g) + 1.9 HI(g) + 2.5 I(g)", "route": "One closed route along that cycle's net flows, for one unit of TiSi2. Others run beside it, so its net reaction needn't be the balance.", "net": {"reaction": "TiI4(g) + 4 SiH3Cl(g) → TiSi2(s) + 2 SiCl2(g) + 6 H2(g) + 2 I2(g)", "electronic energy, and free energy at 200, 300 and 400 °C with each gas at 1 bar, in eV": {"rev-vdW-DF2": [5.07, 2.06, 1.5, 0.94], "r²SCAN+rVV10": [6.26, 3.25, 2.69, 2.13], "optB88-vdW": [5.61, 2.6, 2.04, 1.48], "RPBE": [5.51, 2.51, 1.95, 1.39]}, "by_other_methods": {"about": "Enthalpy at 298 K, partly from measurement. The gases and the solid's free atoms are in each method, in Gaussians, with rev-vdW-DF2's vibrations. The atoms condense by their elements' measured enthalpies of sublimation (CRC Handbook, 2000), and a compound forms from its elements in rev-vdW-DF2. It has no spin–orbit coupling, whose lowering of a heavy atom would put deposition further downhill. No rate or simulation uses it. Against the tabulated enthalpies of 12 reductions of gaseous halides and oxides by H₂, the mean absolute error was 0.46 eV (20% of the mean size) in ωB97M-V, 0.55 (23%) in ωB97M(2) and 0.35 (15%) in CCSD(T). So ωB97M-V missed our pass mark (0.5 eV and 15%). On the 26 reactions by which the slabs' methods were checked, the mean absolute error was 0.72 eV (21% of the mean size) in ωB97M-V, 0.85 (25%) in ωB97M(2) and 0.32 (9.4%) in CCSD(T). On the 3 that burn ligands, the mean absolute error was 1.68 eV (2.7% of the mean size) in ωB97M-V, 1.68 (2.7%) in ωB97M(2) and 0.32 (2.1%) in CCSD(T) (on the 1 that gave a value). No scored case had Rh or Ir.", "enthalpy_at_25_°C_eV": {"CCSD(T)": 5.11, "ωB97M-V": 4.2, "ωB97M(2)": 5.39}}}, "doses": [{"dose": "TiI4", "sum": "TiI4(g) + 3 I* → TiI3* + 2 I2(g)", "steps": [{"step": "TiI4(g) → TiI4*", "rev-vdW-DF2": [-3.12, 0.0, 3.5, 3.5, 3.5], "r²SCAN+rVV10": [-3.07, 0.0, 3.5, 3.5, 3.5], "optB88-vdW": [-3.03, 0.0, 3.5, 3.5, 3.5], "RPBE": [-1.05, 0.0, 3.5, 3.5, 3.5]}, {"step": "TiI4* → TiI3* + I*", "rev-vdW-DF2": [-0.17, 0.02, 12.2, 12.2, 12.3], "r²SCAN+rVV10": [-0.25, 0.02, 12.2, 12.2, 12.3], "optB88-vdW": [-0.19, 0.02, 12.2, 12.2, 12.3], "RPBE": [-0.34, 0.02, 12.2, 12.3, 12.3], "bonds_at_the_saddle": "Ti–I 3.19 Å", "log10_prefactor": 12.4}, {"step": "2 I* → I2(g)", "times": "2", "note": "No minimum was found for I2*, whose pieces stand for it.", "rev-vdW-DF2": [3.2, 3.2, -18.1, -12.3, -8.3], "r²SCAN+rVV10": [3.3, 3.3, -19.2, -13.2, -9.0], "optB88-vdW": [3.21, 3.21, -18.2, -12.3, -8.3], "RPBE": [2.19, 2.19, -7.3, -3.4, -0.7], "log10_prefactor": 15.8}]}, {"dose": "SiH3Cl", "sum": "TiI3* + 4 SiH3Cl(g) → TiSi2(s) + 2 SiCl2(g) + 6 H2(g) + 3 I*", "steps": [{"step": "TiI3* → TiI2* + I*", "rev-vdW-DF2": [0.55, 0.55, 7.1, 8.0, 8.7], "r²SCAN+rVV10": [0.63, 0.63, 6.4, 7.4, 8.2], "optB88-vdW": [0.56, 0.56, 7.3, 8.3, 8.9], "RPBE": [0.46, 0.46, 8.2, 8.9, 9.4], "bonds_at_the_saddle": "Ti–I 4.61 Å", "log10_prefactor": 12.8}, {"step": "SiH3Cl(g) → SiH3Cl*", "times": "4", "rev-vdW-DF2": [-1.45, 0.0, 5.0, 5.0, 4.9], "r²SCAN+rVV10": [-1.47, 0.0, 5.0, 5.0, 4.9], "optB88-vdW": [-1.34, 0.0, 5.0, 5.0, 4.9], "RPBE": [-0.52, 0.0, 5.0, 5.0, 4.7]}, {"step": "TiI2* → TiI* + I*", "rev-vdW-DF2": [0.98, 0.2, 2.4, 4.0], "r²SCAN+rVV10": [0.88, 1.14, 0.8, 2.9, 4.4], "optB88-vdW": [0.98, 1.18, 0.4, 2.6, 4.1], "RPBE": [0.99, 1.25, -0.4, 1.9, 3.6], "bonds_at_the_saddle": "Ti–I 4.50 Å", "log10_prefactor": 12.9}, {"step": "SiH3Cl* → SiH2Cl* + H*", "times": "4", "rev-vdW-DF2": [0.0, 0.15, 12.5, 12.7, 12.8], "r²SCAN+rVV10": [0.03, 0.2, 12.0, 12.3, 12.5], "optB88-vdW": [-0.01, 0.16, 12.4, 12.6, 12.8], "RPBE": [0.03, 0.16, 12.4, 12.6, 12.8], "bonds_at_the_saddle": "Si–H 2.07 Å", "log10_prefactor": 14.0}, {"step": "SiH2Cl* → SiHCl* + H*", "times": "4", "rev-vdW-DF2": [0.09, 0.33, 10.3, 10.8, 11.2], "r²SCAN+rVV10": [0.1, 0.31, 10.4, 10.9, 11.3], "optB88-vdW": [0.12, 0.38, 9.7, 10.3, 10.8], "RPBE": [0.13, 0.32, 10.3, 10.8, 11.2], "bonds_at_the_saddle": "Si–H 2.03 Å", "log10_prefactor": 13.7}, {"step": "SiHCl* → SiCl* + H*", "times": "4", "rev-vdW-DF2": [0.17, 6.8, 8.0, 8.8], "r²SCAN+rVV10": [0.26, 0.71, 6.6, 7.8, 8.7], "optB88-vdW": [0.2, 0.74, 6.2, 7.5, 8.4], "RPBE": [0.29, 0.57, 8.0, 9.0, 9.7], "bonds_at_the_saddle": "Si–H 2.17 Å", "log10_prefactor": 14.0}, {"step": "SiCl* → Cl* + Si*", "times": "2", "rev-vdW-DF2": [-0.25, 0.12, 11.6, 11.8, 12.0], "r²SCAN+rVV10": [-0.33, 0.16, 11.2, 11.5, 11.7], "optB88-vdW": [-0.25, 0.14, 11.4, 11.7, 11.8], "RPBE": [-0.32, 0.16, 11.2, 11.5, 11.7], "bonds_at_the_saddle": "Si–Cl 2.63 Å", "log10_prefactor": 12.9}, {"step": "SiCl* + Cl* → SiCl2*", "times": "2", "rev-vdW-DF2": [0.0, 0.14, 11.1, 11.4, 11.6], "r²SCAN+rVV10": [-0.02, 0.21, 10.4, 10.8, 11.1], "optB88-vdW": [0.06, 0.17, 10.8, 11.2, 11.4], "RPBE": [0.08, 0.26, 9.9, 10.4, 10.7], "bonds_at_the_saddle": "Cl–Si 2.88 Å", "log10_prefactor": 12.7}, {"step": "SiCl2* → SiCl2(g)", "times": "2", "rev-vdW-DF2": [2.48, 2.48, -8.4, -4.0, -1.0], "r²SCAN+rVV10": [2.62, 2.62, -10.0, -5.3, -2.1], "optB88-vdW": [2.42, 2.42, -7.8, -3.5, -0.5], "RPBE": [1.47, 1.47, 2.3, 4.8, 6.5], "log10_prefactor": 17.7}, {"step": "TiI* → Ti* + I*", "rev-vdW-DF2": [1.01, 1.01, 2.1, 3.8, 5.1], "r²SCAN+rVV10": [1.16, 1.16, 0.8, 2.8, 4.2], "optB88-vdW": [1.04, 1.04, 2.0, 3.8, 5.1], "RPBE": [1.16, 1.16, 0.7, 2.9, 4.4], "bonds_at_the_saddle": "Ti–I 5.02 Å", "log10_prefactor": 12.7}, {"step": "2 H* → H2*", "times": "6", "rev-vdW-DF2": [0.11, 0.74, 6.3, 7.6, 8.5], "r²SCAN+rVV10": [0.14, 0.79, 5.8, 7.2, 8.2], "optB88-vdW": [0.07, 0.74, 6.3, 7.6, 8.6], "RPBE": [-0.01, 0.69, 6.8, 8.0, 8.9], "bonds_at_the_saddle": "H–H 1.36 Å", "log10_prefactor": 14.1}, {"step": "H2* → H2(g)", "times": "6", "rev-vdW-DF2": [0.38, 0.38, 11.3, 11.9, 12.2], "r²SCAN+rVV10": [0.42, 0.42, 10.9, 11.5, 12.0], "optB88-vdW": [0.36, 0.36, 11.6, 12.1, 12.4], "RPBE": [0.17, 0.17, 13.0, 13.1, 13.1], "log10_prefactor": 15.2}, {"step": "Ti* → Ti(s)", "reaction_energy_eV": {"rev-vdW-DF2": -1.12, "r²SCAN+rVV10": -0.99, "optB88-vdW": -1.12, "RPBE": -1.08}}, {"step": "1/2 Ti(s) + Si* → 1/2 TiSi2(s)", "times": "2", "reaction_energy_eV": {"rev-vdW-DF2": -1.04, "r²SCAN+rVV10": -1.15, "optB88-vdW": -0.98, "RPBE": -1.05}}]}]}, "competing_reactions": {"fastest_steps_of_each_reactant_and_ligand": {"TiI4*": [{"step": "TiI4* → TiI3* + I*", "values": "as above"}, {"step": "TiI4* + Si* → TiI3* + SiI*", "rev-vdW-DF2": [0.05, 0.21, 10.0, 10.4, 10.7], "r²SCAN+rVV10": [0.02, 0.29, 9.1, 9.7, 10.1], "optB88-vdW": [0.01, 0.22, 9.9, 10.3, 10.6], "RPBE": [-0.16, 0.34, 8.6, 9.3, 9.7], "bonds_at_the_saddle": "Ti–I 3.24 Å, I–Si 3.19 Å", "log10_prefactor": 12.3}, {"step": "TiI4* + SiH3* → TiI3* + SiH3I*", "rev-vdW-DF2": [-0.06, 0.41, 8.4, 9.2, 9.7], "r²SCAN+rVV10": [-0.15, 0.49, 7.5, 8.5, 9.1], "optB88-vdW": [-0.08, 0.37, 8.8, 9.5, 10.0], "RPBE": [-0.28, 0.57, 6.7, 7.8, 8.5], "bonds_at_the_saddle": "Ti–I 3.19 Å, I–Si 3.49 Å", "log10_prefactor": 12.8}, {"step": "TiI4* → TiI4(g)", "rev-vdW-DF2": [3.12, 3.12, -14.9, -9.2, -5.4], "r²SCAN+rVV10": [3.07, 3.07, -14.3, -8.8, -5.0], "optB88-vdW": [3.03, 3.03, -13.9, -8.4, -4.7], "RPBE": [1.05, 1.05, 7.2, 9.0, 10.2], "log10_prefactor": 18.2}], "SiH3Cl*": [{"step": "SiH3Cl* → SiH2Cl* + H*", "values": "as above"}, {"step": "SiH3Cl* → SiH3* + Cl*", "rev-vdW-DF2": [-0.21, 0.05, 12.3, 12.4, 12.5], "r²SCAN+rVV10": [-0.24, 0.06, 12.2, 12.3, 12.4], "optB88-vdW": [-0.27, 0.04, 12.4, 12.5, 12.5], "RPBE": [-0.29, 0.07, 12.1, 12.2, 12.3], "bonds_at_the_saddle": "Si–Cl 2.67 Å", "log10_prefactor": 12.8}, {"step": "SiH3Cl* → SiH3Cl(g)", "rev-vdW-DF2": [1.45, 1.45, 2.0, 4.6, 6.4], "r²SCAN+rVV10": [1.47, 1.47, 1.8, 4.4, 6.2], "optB88-vdW": [1.34, 1.34, 3.1, 5.5, 7.2], "RPBE": [0.52, 0.52, 11.9, 12.8, 13.1], "log10_prefactor": 17.3}]}, "the_precursor_alone": {"about": "One dose and purge of the precursor on the clean face at 400 °C, in rev-vdW-DF2's simulation.", "gases_given_off_less_taken_up_per_nm2": {"TiI4(g)": -1.9, "TiI3(g)": 0.73, "I2(g)": 0.0071}, "left_on_each_nm2": {"I*": 1.9, "TiI3*": 1.2, "Si*": 0.32}, "doubt": "For its gases to leave at 400 °C, the model's crowding has to weaken their binding: TiI3's by at least 1.2 eV. On a real face they may stay, or react in another way.", "one_of_its_routes": "TiI4(g) → TiI3* + I*", "steps": [{"step": "TiI4(g) → TiI4*", "values": "as above"}, {"step": "TiI4* → TiI3* + I*", "values": "as above"}]}, "by_thermodynamics": {"about": "Each reactant's most favourable overall reaction by itself or with the film, whatever its rate, among the calculated solids and this network's gases, by rev-vdW-DF2's free energy at 300 °C.", "TiI4": "none", "SiH3Cl": {"reaction": "3/2 TiSi(s) + SiH3Cl(g) → 5/4 TiSi2(s) + 1/4 TiCl4(g) + 3/2 H2(g)", "electronic energy, and free energy at 200, 300 and 400 °C with each gas at 1 bar, in eV": {"rev-vdW-DF2": [-0.41, -0.79, -0.86, -0.93], "r²SCAN+rVV10": [-0.27, -0.65, -0.72, -0.79], "optB88-vdW": [-0.21, -0.6, -0.66, -0.74], "RPBE": [-0.21, -0.59, -0.66, -0.74]}, "agreement": "The functionals agree on the sign at 300 °C, where they differ by up to 0.20 eV, or 28% of its mean size."}}, "decomposition_in_the_gas": {"method": "Single points in Gaussian bases in our DFT code, on PBE0-D3(BJ) structures, for the single steps that a search with the learned potential OrbMol-v2 found likeliest. Saddles have transition-state theory's rates, and bonds that break without one a ceiling, from rejoining at every collision. The rates are for 10 Pa of the vapour in 100 Pa of N2, and are forward ones alone, so less is lost where the products rejoin. Surfaces, chains and routes of several steps aren't counted, and can be far faster. Against 5 measured rates of silanes' and aluminium alkyls' eliminations at high pressure, the rates were off by a mean factor of 18.1 in ωB97M-V, 19.8 in PBE0-D3(BJ) and 86.0 in r²SCAN-D4. As free-energy barriers, in ωB97M-V, 8 differences between them of over 0.2 eV (0.68 on average) were 29% off, and 100% had the right sign. So ωB97M-V missed our pass mark (tenfold, with differences under 50% off and 85% right in sign). No transition metal's rate was checked, nor the slowing at low pressure. These rates aren't in the simulation.", "TiI4": {"fastest_at_400_°C": "TiI4 → TiI3 + I", "doubts": ["Some of these results are doubtful; see the notes after them."], "log10 of a ceiling on the calculated channels' forward rate per second at 200, 300 and 400 °C": {"ωB97M-V": [-5.8, -2.7, -0.6], "PBE0-D3(BJ)": [-9.5, -5.7, -3.1], "r²SCAN-D4": [-12.3, -7.9, -4.9], "ωB97M(2)": [-12.8, -8.3, -5.2], "CCSD(T)": [-11.4, -7.2, -4.3]}, "notes_on_the_results": {"doubts": ["ωB97M-V's energy of TiI4 → TiI3 + I is 59 kJ/mol below CCSD(T)'s 280 (both electronic), so the main value is unsure."]}}, "SiH3Cl": {"fastest_at_400_°C": "SiH3Cl → SiHCl + H2", "log10 of the calculated channels' forward rate per second at 200, 300 and 400 °C": {"ωB97M-V": [-16.1, -11.2, -7.7], "PBE0-D3(BJ)": [-14.9, -10.2, -6.9], "r²SCAN-D4": [-14.4, -9.8, -6.6], "ωB97M(2)": [-17.2, -12.1, -8.5], "CCSD(T)": [-16.5, -11.5, -8.0]}}}}, "simulated_growth": {"about": "Simulated every 25 °C. Growth is the metal's atoms a nm² in the last cycle, and counts from 0.15. It's unlimited, as in chemical vapour deposition, if it's over 30 or if a dose of the precursor by itself still deposits over a quarter as much after 200 to 1,900 s of it, on the shared steps, which lack any traps or routes that this cycle's add. That deposit may then still be changing, by tenfold or more. What one reactant deposits otherwise is named at about that share, and etching is a net loss of the metal. Such rates assume an endless supply of gas. Self-limited growth needn't be saturated, since the cycle may clear the residues that stop a reactant by itself. A window is where growth is self-limited, the metal's share of the deposit is within 9 at.% of the film's, the precursor doesn't go on depositing with its residues, and no foreign solid is named. One is named only if it's favoured at the end of every dose (in unlimited growth, of the precursor's), among the elements and the incomplete set of compounds, nearly all binary, that were calculated. The face also has to hold over one atom a nm² of each of its foreign elements, even if only in whole ligands, so a solid may be favoured within a window too. Of several, the one that gains most for each of its atoms is named, though another may be more stable. All four functionals put every checked deposition from a halide, a carbonyl or RuO4 too far uphill, by about half of its enthalpy's mean size, so a lack of growth, or etching, may be false even where they agree.", "rev-vdW-DF2": {"outcomes": {"50 to 475 °C": "no growth of TiSi", "500 to 625 °C": "self-limited growth, off the film's composition", "650 °C": "etching; a dose converts or removes nearly all of the main solid within reach, so the amounts may depend on that assumed depth"}, "°C": [100, 150, 200, 250, 300, 350, 400], "Ti in a cycle": [0, 0, 0, 0, 0, 0, 0], "Si in a cycle": [0, 0, 0, 0, 0, 0, 0], "Ti from the precursor alone": [0, 0, 0, 0, 0, 0, 0], "at_400_°C_where_the_cycles_give_no_growth": {"left_on_each_nm2": {"Si*": 16, "I*": 1.9, "TiI3*": 1.2}, "most_limiting_step": "TiI* → Ti* + I*, in the dose and purge of SiH3Cl. Its barrier on the bare face is 1.01 eV. Made ten times faster both ways, it raises the growth a few cycles later from 0.0006 to 0.0057, the most of 14 tried that pile up no residue. Over the last 20 of 200 more cycles the mean growth is 0.0057 with that haste, and 0.0006 without. It makes a bare adatom, which real growth may not need."}}, "r²SCAN+rVV10": {"outcomes": {"50 to 550 °C": "no growth of TiSi", "575 to 650 °C": "etching; a dose converts or removes nearly all of the main solid within reach, so the amounts may depend on that assumed depth"}, "°C": [100, 150, 200, 250, 300, 350, 400], "Ti in a cycle": [0, 0, 0, 0, 0, 0, 0], "Si in a cycle": [0, 0, 0, 0, 0, 0, 0], "Ti from the precursor alone": [0, 0, 0, 0, 0, -0.0055, -0.042], "at_400_°C_where_the_cycles_give_no_growth": {"left_on_each_nm2": {"Si*": 16, "I*": 5.2}}}, "optB88-vdW": {"outcomes": {"50 to 500 °C": "no growth of TiSi", "525 to 575 °C": "self-limited growth, off the film's composition", "600 to 650 °C": "etching; a dose converts or removes nearly all of the main solid within reach, so the amounts may depend on that assumed depth"}, "°C": [100, 150, 200, 250, 300, 350, 400], "Ti in a cycle": [0, 0, 0, 0, 0, 0, 0], "Si in a cycle": [0, 0, 0, 0, 0, 0, 0], "Ti from the precursor alone": [0, 0, 0, 0, 0, 0, -0.0053], "at_400_°C_where_the_cycles_give_no_growth": {"left_on_each_nm2": {"Si*": 16, "I*": 2.9}, "most_limiting_step": "TiI* → Ti* + I*, in the dose and purge of SiH3Cl. Its barrier on the bare face is 1.04 eV. Made ten times faster both ways, it raises the growth a few cycles later from 0.00012 to 0.0011, the most of 10 tried that pile up no residue. Over the last 20 of 200 more cycles the mean growth is 0.0012 with that haste, and 0.00012 without. It makes a bare adatom, which real growth may not need."}}, "RPBE": {"outcomes": {"50 to 450 °C": "no growth of TiSi", "475 to 650 °C": "etching; a dose converts or removes nearly all of the main solid within reach, so the amounts may depend on that assumed depth"}, "°C": [100, 150, 200, 250, 300, 350, 400], "Ti in a cycle": [0, 0, 0, 0, 0, 0, 0], "Si in a cycle": [0, 0, 0, 0, 0, 0, 0], "Ti from the precursor alone": [0, 0, 0, 0, -0.0096, -0.053, "etches all within reach"], "at_400_°C_where_the_cycles_give_no_growth": {"left_on_each_nm2": {"Si*": 15, "I*": 0.6}, "most_limiting_step": "I* → I(g), in the dose and purge of TiI4. Its barrier on the bare face is 2.09 eV. Made ten times faster both ways, it raises the growth a few cycles later from 2.6e-07 to 2.3e-06, the most of 2 tried that pile up no residue. Over the last 20 of 200 more cycles the mean growth is 2.3e-06 with that haste, and 2.6e-07 without."}}, "rev-vdW-DF2, if every adsorbate crowds every other": {"50 to 600 °C": "no growth of TiSi", "625 to 650 °C": "etching; a dose converts or removes nearly all of the main solid within reach, so the amounts may depend on that assumed depth"}, "rev-vdW-DF2, if a metal atom can join or leave the film with one halogen, as at a kink": {"50 to 375 °C": "no growth of TiSi", "400 to 550 °C": "self-limited growth, off the film's composition", "575 °C": "self-limited growth, off the film's composition; a dose converts or removes nearly all of the main solid within reach, so the amounts may depend on that assumed depth", "600 to 650 °C": "etching; a dose converts or removes nearly all of the main solid within reach, so the amounts may depend on that assumed depth"}}, "one_simulated_cycle": {"about": "Cycle 10 of rev-vdW-DF2's simulation at 500 °C, on each nm². Only the largest amounts are given.", "doses": [{"dose": "TiI4", "gases_given_off_less_taken_up": {"TiI4(g)": -4.3, "TiI3(g)": 3.9, "I2(g)": 1.9, "I(g)": 0.77}, "left_after_its_purge": {"Si*": 16, "I*": 2.1, "TiI3*": 0.87}, "change_in_solids": {"TiSi2(s)": 0.056}}, {"dose": "SiH3Cl", "gases_given_off_less_taken_up": {"H2(g)": 1.6, "SiH3Cl(g)": -1.2, "SiCl2(g)": 0.62, "HI(g)": 0.59, "TiI4(g)": 0.042, "I(g)": 0.019}, "left_after_its_purge": {"Si*": 16, "I*": 2.3, "TiI3*": 0.58}, "change_in_solids": {"TiSi2(s)": 0.26}}]}, "simulated_window_up_to_400_°C": {"rev-vdW-DF2": "none", "r²SCAN+rVV10": "none", "optB88-vdW": "none", "RPBE": "none", "agreement": "No functional has one.", "rev-vdW-DF2, if every adsorbate crowds every other": "none", "rev-vdW-DF2, if a metal atom can join or leave the film with one halogen, as at a kink": "none"}}